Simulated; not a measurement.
{"formula": "Ta2WMo2Si3", "space_group": "Ibam", "property": "relaxed structure and formation energy", "method": {"name": "r²SCAN", "program": "dft", "known_error": "On alloys and other crystals with few anions or none in our tests, it missed measured formation enthalpies by 0.05 eV per atom and volumes by 1.5% on average. Its competing phases and elements may have used any of our builds. Put on one zero, their energies agreed within 0.13 meV per atom in nine of ten, but about one magnetic run in fifty ended in another state."}, "notes": ["A learned potential took the relaxation's first steps, and DFT finished it. No distortion of lower symmetry was looked for, except any that an order of spins or orbitals brings, so the crystal may be unstable against one.", "The values with spin–orbit coupling rest on a further run, with no atom moved. All the others leave it out.", "The hull is built from a list of measured and predicted phases of these elements, in the same method. Most of those were relaxed by a learned potential and then loosely by DFT, which in a few left the potential's cell as it was.", "In our tests the cohesive energies of 22 transition metals missed by 0.4 eV per atom on average, and a compound carries its elements' errors in proportion.", "The states at the Fermi level are averaged over about 0.1 eV.", "A label such as Si1 counts that element's sites, in the structure's order.", "Our list of phases has no other structure of this formula, so none was compared."], "structure": {"cell": {"a": 9.679, "b": 9.779, "c": 5.026}, "sites": [["Ta", "8j", 0.2264, 0.422, 0], ["W", "4a", 0, 0, 0.25], ["Mo", "8j", 0.0754, 0.719, 0], ["Si", "4b", 0.5, 0, 0.25], ["Si", "8j", 0.1639, 0.166, 0]], "relaxed_in": "r²SCAN", "before_relaxation": {"source": "a calculated one, made by putting other elements into a structure from the Materials Project or the Crystallography Open Database and relaxing it with the learned potential PET-OMat", "space_group": "Ibam", "cell": {"a": 9.73, "b": 9.806, "c": 5.054}, "sites": [["Ta", "8j", 0.225, 0.4214, 0], ["W", "4a", 0, 0, 0.25], ["Mo", "8j", 0.0739, 0.7205, 0], ["Si", "4b", 0.5, 0, 0.25], ["Si", "8j", 0.1649, 0.1658, 0]]}}, "values": {"formation_energy_eV_per_atom": -0.468, "energy_above_hull_meV_per_atom": 25, "cohesive_energy_eV_per_atom": 6.61, "band_gap_eV": 0.0, "states_at_fermi_level_per_eV_per_atom": 0.43, "unenhanced_sommerfeld_coefficient_mJ_per_K2_per_mol_of_atoms": 1.0, "density_g_per_cm3": 11.48, "volume_Å3_per_atom": 14.86, "magnetic_order": "none", "formation_energy_with_spin_orbit_eV_per_atom": -0.466, "band_gap_with_spin_orbit_eV": 0.0, "states_at_fermi_level_with_spin_orbit_per_eV_per_atom": 0.42, "dimensions_of_bonding": 3, "is_polar": false, "nearest_neighbours_Å": {"Si–Si": 2.51, "W–W": 2.51, "Mo–Si": 2.58, "Ta–Si": 2.58}, "neighbours": {"Ta": "6 Si at 2.58 to 2.86 Å, 5 Mo (1 at 2.76 and 4 at 3.22 to 3.25 Å), 2 Ta at 2.94 Å and 2 W at 3.03 Å", "W": "2 W at 2.51 Å, 4 Si at 2.59 Å, 4 Ta at 3.03 Å and 4 Mo at 3.11 Å", "Mo": "6 Si (2 at 2.58, 2 at 2.59 and 2 at 2.88 Å), 5 Ta (1 at 2.76 and 4 at 3.22 to 3.25 Å), 2 Mo at 2.91 Å and 2 W at 3.11 Å", "Si1": "2 Si at 2.51 Å, 4 Mo at 2.59 Å and 4 Ta at 2.64 Å", "Si2": "4 Mo (2 at 2.58 and 2 at 2.88 Å), 4 Ta (1 at 2.58, 1 at 2.61 and 2 at 2.86 Å) and 2 W at 2.59 Å"}, "lowest_mixture_of_other_formulas": [{"formula": "TaMoSi", "space_group": "P-62m", "share_of_atoms": 0.562, "formation_energy_eV_per_atom": -0.569, "structure_is_from": "OQMD"}, {"formula": "MoSi2", "space_group": "I4/mmm", "share_of_atoms": 0.188, "formation_energy_eV_per_atom": -0.471, "structure_is_from": "the Materials Project"}, {"formula": "TaWSi", "space_group": "P-62m", "share_of_atoms": 0.188, "formation_energy_eV_per_atom": -0.449, "structure_is_from": "our own calculations"}, {"formula": "W", "share_of_atoms": 0.062}], "energy_above_that_mixture_meV_per_atom": 25}, "notes_on_the_results": {"notes": ["The formation energy is relative to bcc Ta, bcc W, bcc Mo and diamond Si.", "No lower state came from starting with parallel or opposed spins."]}, "run_times": {"relaxation_and_ground_state": ["The learned potential PET-MAD, first guess at the structure, which DFT may not use (16 atoms): 12 s on 4 vCPUs (AMD EPYC).", "r²SCAN single point, 6 runs (16 atoms): from 14 s to 30 s (both of those: 144 k-points, spin-polarised, light settings) on 4 vCPUs (Intel Xeon), summing to 2.2 min.", "r²SCAN single point, 5 runs (spin-polarised, light settings): from 7 s (16 atoms, 144 k-points) to 20 s (32 atoms, 72 k-points) on 16 vCPUs (AMD EPYC), summing to 62 s.", "r²SCAN relaxation (16 atoms, 160 k-points, 6 steps): 26 s on 4 vCPUs (Intel Xeon 6975P-C).", "r²SCAN single point with band energies (16 atoms, 180 k-points, bands at 204 k-points): 24 s on 16 vCPUs (Intel Xeon).", "r²SCAN single point with density of states (16 atoms, 81 k-points, 648-point k-mesh for the density of states): 19 s on 4 vCPUs (AMD EPYC 9R45).", "r²SCAN+SOC single point with density of states (16 atoms, 81 k-points, 648-point k-mesh for the density of states): 39 s on 16 vCPUs (AMD EPYC).", "Together these used 46 vCPU-minutes."]}}